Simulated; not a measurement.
{"formula": "MgHg3S4", "space_group": "P-43m", "property": "point defect", "of": {"defect": "S vacancy"}, "method": {"name": "r²SCAN+rVV10 supercell at one k-point, searched from several starting structures in PBEsol, corrected for its size, and set against HSE06's band edges", "program": "VASP 6.6.1, with our DFT code for the band edges and the permittivity, and pydefect 0.10.1 for the correction", "known_error": "Seven anion vacancies' levels were 0.6 eV from measured ones on average; formation energies were 0.5 eV off for Schottky and Frenkel pairs, nearly all in halides, and a like calculation of neutral oxygen vacancies was 0.8 eV off."}, "notes": ["Charges from +2 to −2 were calculated, in a supercell of 48 atoms whose images lie 10.1 Å apart. There, at one mean-value k-point, away from Γ, VASP relaxed 13 defect structures with PBEsol, and then, with r²SCAN+rVV10, the best at each charge that the defect held. A relaxation stops, often at its first step in the second functional, once it is predicted to gain under 4 meV more in the first or 8 meV in the second, and that gain is counted. One that runs out of steps may have up to 50 meV left. The size correction (after Kumagai and Oba) uses a static permittivity of 16.6.", "Only the nearest neighbours are listed, so longer bonds may be left out.", "The remaining notes are on the crystal's structure and ground state.", "Without spin–orbit coupling, a narrow gap in r²SCAN+rVV10 of a compound of Sb, Te, Hg or Tl can be too wide as well as too narrow."], "caution": "Some of these results are doubtful; see the notes after them.", "structure": {"cell": {"a": 5.83}, "sites": [["Mg", "1a", 0, 0, 0], ["Hg", "3c", 0, 0.5, 0.5], ["S", "4e", 0.2422, 0.2422, 0.2422]], "relaxed_in": "r²SCAN+rVV10", "starting_structure": "a calculated one from the Alexandria database"}, "values": {"host_band_gap_eV": 1.37, "stable_charges": [2, 0], "transition_levels": [{"charges": "+2/0", "above_valence_band_eV": 0.92, "below_conduction_band_eV": 0.44}], "formation_energy_with_fermi_level_at_valence_band_top_eV": {"+2": -0.46, "0": 1.39, "-1": 3.17, "-2": 4.7}, "formation_energy_with_fermi_level_in_mid_gap_eV": 0.91, "growth_for_these_energies": {"favours_the_defect": "most", "chemical_potentials_from_elements_at_0_K_eV": {"S": -0.48}, "in_equilibrium_with": ["the phases into which the crystal would decompose, in its place", "elemental Hg", "solid HgS from the Materials Project"]}, "opposite_growth": {"chemical_potentials_from_elements_at_0_K_eV": {"S": -0.01}, "in_equilibrium_with": ["the phases into which the crystal would decompose, in its place", "solid MgS from the Materials Project", "solid MgS₂ (structure by analogy)"], "adds_to_formation_energy_eV": 0.47}}, "ground_state": {"method": "r²SCAN+rVV10", "program": "our DFT code", "energy_above_hull_meV_per_atom": 54, "magnetic_order": "none"}, "notes_on_the_results": {"notes": ["Aligned by the mean electrostatic potential, HSE06's valence-band top lies 0.35 eV below r²SCAN+rVV10's, and its conduction-band bottom 0.26 eV above r²SCAN+rVV10's, whose gap is 0.76 eV with the supercell's settings. These values leave out spin–orbit coupling, which narrows the ground state's gap by 0.03 eV. Unless it is said below, a deep level stays put while those edges move, so its depth changes by that edge's shift.", "The level (+2/0) takes more than one electron at once (negative U), and there the charge +1 lies 0.42 eV higher by a hydrogen-like estimate. No negative state was found to be stable in the gap (though the crossing (0/−1) lies only 0.41 eV inside the conduction band).", "At a charge of +2, its nearest Mg (at first 2.45 Å away) moves about 0.55 Å outwards, and its 3 nearest Hg (at first 2.55 Å away) move about 0.6 Å outwards. At a charge of 0, its nearest Mg (at first 2.45 Å away) moves about 0.5 Å outwards, and its 3 nearest Hg (at first 2.55 Å away) move about 0.65 Å inwards.", "At a charge of −2 it or the atoms near it can rearrange, but the best such structure that was found misses being stable by 0.57 eV where it comes nearest: one Hg atom nearby moves 1.4 Å towards the site, and then has 1 Mg at 2.70 Å, 2 S at 2.83 to 2.87 Å and 2 Hg at 3.26 Å, while 2 other Hg atoms move 0.7 Å towards the site.", "These energies put the crystal 54 meV per atom above its competing phases of other formulas, so it is taken as level with them, which narrows the chemical potentials' range or fixes them.", "With the Fermi level less than 0.23 eV above the valence-band top its energy is below zero, so it would form until it had pushed the Fermi level back. No growth is in equilibrium with so unstable a crystal. Its own atoms' chemical potentials are on average 0.05 eV higher than those that are used, and one element's may be many times that, which would shift the formation energies, but not the levels."]}, "run_times": {"this_property": ["Our DFT code, r²SCAN single point, 2 runs (8 atoms): 7 s (54 k-points) and 13 s (256 k-points) on 4 vCPUs (Intel Xeon).", "Our DFT code, r²SCAN single point with band energies, 2 runs (8 atoms, 108 k-points): 5 s (bands at 3 k-points) and 9 s (bands at 51 k-points) on 4 vCPUs.", "Our DFT code, HSE06 single point (8 atoms, 5×5×5 k-mesh): 22 s on 16 vCPUs (AMD EPYC).", "Our DFT code, r²SCAN single point with band energies (8 atoms, 5×5×5 k-mesh, bands at 4 k-points): 6 s on 4 vCPUs (AMD EPYC).", "Our DFT code, r²SCAN DFPT Γ-point phonons, permittivity and Born charges with their ground state (8 atoms, 108 k-points, 9×9×9 k-mesh for the density and further k-points of its own for the field's response): 50 s on 16 vCPUs (AMD EPYC).", "pydefect, finite-size charge corrections, 15 runs: 2 to 4 s each on 4 vCPUs, summing to 37 s.", "Its runs, timed or not, include those on the perfect crystal, and any on an element, but not those behind its hull of competing phases."]}}